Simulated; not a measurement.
{"formula": "K2Cd(SeO3)2", "space_group": "R-3m", "property": "Seebeck coefficient against doping and temperature", "of": {"carriers": "electrons"}, "method": {"name": "Boltzmann equation at a constant relaxation time, on r²SCAN's bands with spin–orbit coupling", "program": "The DFT code and BoltzTraP2 26.3.1", "known_error": "In our only tests with gaps over 1 eV in r²SCAN, on three oxides and TiCoSb, whose gaps reach 2.2 eV, it fell short of all 14 measured coefficients, typically by a third."}, "notes": ["BoltzTraP2 interpolated the bands from 48 k-points that symmetry leaves distinct, and misses further points near the edges by about 1 meV.", "Each mass is that of one parabolic band with as many electrons and the same conductivity or Seebeck coefficient.", "The values without an axis are for grains of all orientations side by side.", "While one sign of carrier conducts, the coefficient depends on how the relaxation time changes with energy, and not on its length. The second set of values has scattering in proportion to the density of states, which in doped crystals missed measurements by more, nearly always falling short, and sometimes had the wrong sign.", "Doping only moves the Fermi level in the static crystal's bands, which is crude at 10²¹ per cm³. Phonon drag and polarons are left out, and whether the crystal can be so doped or so heated isn't calculated.", "The remaining notes are on the crystal's structure and ground state.", "The gap in r²SCAN is typically 20 to 30% too narrow, by our tests."], "values": {"net_doping_per_cm3": [1e+18, 1e+19, 1e+20, 1e+21], "seebeck_coefficient_microvolt_per_K": {"300 K": [-458, -264, -103, -91], "600 K": [-600, -404, -229, -131], "900 K": [-704, -507, -317, -161]}, "seebeck_coefficient_with_scattering_by_density_of_states_microvolt_per_K": {"300 K": [-402, -210, -51, 67], "600 K": [-506, -310, -126, 17], "900 K": [-589, -391, -198, -31]}, "seebeck_coefficient_by_axis_microvolt_per_K": {"a": {"300 K": [-456, -262, -100, -91], "600 K": [-596, -400, -225, -130], "900 K": [-700, -503, -314, -160]}, "c": {"300 K": [-464, -271, -115, -90], "600 K": [-616, -420, -246, -138], "900 K": [-718, -520, -329, -168]}}, "conductivity_over_relaxation_time_1e18_per_ohm_m_s": {"300 K": [0.037, 0.36, 3.1, 14], "600 K": [0.024, 0.24, 2.1, 12], "900 K": [0.014, 0.14, 1.4, 9.9]}, "conductivity_over_relaxation_time_by_axis_1e18_per_ohm_m_s": {"a": {"300 K": [0.045, 0.45, 3.8, 16], "600 K": [0.029, 0.29, 2.5, 14], "900 K": [0.017, 0.17, 1.6, 11]}, "c": {"300 K": [0.019, 0.19, 1.8, 9.7], "600 K": [0.014, 0.14, 1.3, 8.2], "900 K": [0.0091, 0.091, 0.87, 6.7]}}, "fermi_level_above_the_conduction_band_bottom_eV": {"300 K": [-0.07, -0.01, 0.09, 0.23], "600 K": [-0.22, -0.1, 0.03, 0.19], "900 K": [-0.43, -0.25, -0.07, 0.14]}, "conductivity_mass_in_electron_masses": {"300 K": [0.77, 0.78, 0.9, 2.0], "600 K": [1.2, 1.2, 1.4, 2.3], "900 K": [1.9, 2.0, 2.1, 2.9]}, "seebeck_mass_in_electron_masses": {"300 K": [0.76, 0.76, 0.81, 3.2], "600 K": [1.1, 1.2, 1.3, 2.5], "900 K": [1.7, 1.7, 1.8, 2.3]}, "highest_power_factor_over_relaxation_time_1e10_W_per_m_K2_s": {"300 K": 12, "600 K": 21, "900 K": 26}, "doping_at_that_power_factor_per_cm3": {"300 K": 1e+21, "600 K": 1e+21, "900 K": 1e+21}, "seebeck_coefficient_at_that_power_factor_microvolt_per_K": {"300 K": -91, "600 K": -131, "900 K": -161}, "with_a_coefficient_of_at_least_100_microvolt_per_K": {"highest_power_factor_over_relaxation_time_1e10_W_per_m_K2_s": {"300 K": 3.5}, "doping_at_that_power_factor_per_cm3": {"300 K": 5e+19}, "seebeck_coefficient_at_that_power_factor_microvolt_per_K": {"300 K": -138}}, "gap_of_these_bands_eV": 4.48}, "structure": {"cell": {"a": 5.699, "c": 18.914}, "sites": [["K", "6c", 0, 0, 0.196], ["Cd", "3a", 0, 0, 0], ["Se", "6c", 0, 0, 0.3762], ["O", "18h", 0.1561, 0.8439, 0.5861]], "relaxed_in": "r²SCAN", "starting_structure": "a measured one from the Crystallography Open Database"}, "ground_state": {"method": "r²SCAN", "program": "dft", "energy_above_hull_meV_per_atom": 0, "magnetic_order": "none"}, "notes_on_the_results": {"notes": ["The bands have a gap of 4.48 eV, against a gap of 4.48 eV without spin–orbit coupling.", "Within 0.3 eV of their bottom, the conduction bands have minima at Γ (one valley) and at a point near k = (0.3, 0.27, 0.17) (2 valleys, 0.23 eV higher). Here k is in the reciprocal axes of the conventional cell. Valleys with a barrier of under 15 meV between them count as one.", "The highest power factor is sought among the dopings of 10¹⁷ to 10²¹ per cm³ that give the coefficient the carriers' own sign, and leave the Fermi level within 0.5 eV of the gap. At 300, 600 and 900 K it is still rising at one of those limits. At 300 K its coefficient is under 100 μV/K in size, so the carriers' own conduction of heat would leave a poor thermoelectric."]}, "run_times": {"this_property": ["r²SCAN+SOC single point with band energies, 3 runs (11 atoms, 4×4×4 k-mesh): from 6 s (bands at 8 k-points) to 18 s (bands at 32 k-points) on 16 vCPUs, summing to 35 s.", "BoltzTraP2, band interpolation and Boltzmann transport (11 atoms, 12 bands, 48 irreducible k-points): 5 s on 4 vCPUs (AMD EPYC).", "BoltzTraP2, band interpolation and search for valleys (11 atoms, 12 bands, 48 irreducible k-points): 2 s on 4 vCPUs (AMD EPYC).", "Together these used 9.8 vCPU-minutes."]}}